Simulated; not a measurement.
{"formula": "LaIn5Al", "space_group": "P4/mmm", "property": "relaxed structure and formation energy", "method": {"name": "r²SCAN", "program": "dft", "known_error": "On alloys and other crystals with few anions or none in our tests, it missed measured formation enthalpies by 0.05 eV per atom and volumes by 1.5% on average. Its competing phases and elements may have used any of our builds. Put on one zero, their energies agreed within 0.13 meV per atom in nine of ten, but about one magnetic run in fifty ended in another state."}, "notes": ["A learned potential took the relaxation's first steps, and DFT finished it. No distortion of lower symmetry was looked for, except any that an order of spins or orbitals brings, so the crystal may be unstable against one.", "The hull is built from a list of measured and predicted phases of these elements, in the same method. Most of those were relaxed by a learned potential and then loosely by DFT, which in a few left the potential's cell as it was.", "The states at the Fermi level are averaged over about 0.1 eV.", "A label such as In1 counts that element's sites, in the structure's order.", "The formation energy is relative to double hcp La, tetragonal In and fcc Al.", "Our list of phases has no other structure of this formula, so none was compared."], "values": {"formation_energy_eV_per_atom": -0.295, "energy_above_hull_meV_per_atom": 54, "cohesive_energy_eV_per_atom": 3.08, "band_gap_eV": 0.0, "states_at_fermi_level_per_eV_per_atom": 0.44, "unenhanced_sommerfeld_coefficient_mJ_per_K2_per_mol_of_atoms": 1.04, "density_g_per_cm3": 6.67, "volume_Å3_per_atom": 26.33, "magnetic_order": "none", "dimensions_of_bonding": 3, "is_polar": false, "nearest_neighbours_Å": {"In–Al": 2.9, "In–In": 3.05, "La–In": 3.34}, "neighbours": {"La": "12 In (8 at 3.34 and 4 at 3.49 Å)", "In1": "8 In at 3.34 Å and 4 La at 3.49 Å [cuboctahedron]", "In2": "2 Al at 2.90 Å, 7 In (1 at 3.05, 2 at 3.34 and 4 at 3.49 Å) and 2 La at 3.34 Å", "Al": "8 In at 2.90 Å [cube]"}, "shortest_distances_of_other_pairs_Å": {"La–Al": 3.79}, "lowest_mixture_of_other_formulas": [{"formula": "LaIn6", "space_group": "P4/nbm", "share_of_atoms": 0.667, "formation_energy_eV_per_atom": -0.353, "structure_is_by_analogy": true}, {"formula": "LaIn3", "space_group": "P6_3/mmc", "share_of_atoms": 0.191, "formation_energy_eV_per_atom": -0.598, "structure_is_by_analogy": true}, {"formula": "Al", "share_of_atoms": 0.143}], "energy_above_that_mixture_meV_per_atom": 54}, "structure": {"cell": {"a": 4.933, "c": 7.573}, "sites": [["La", "1a", 0, 0, 0], ["In", "1c", 0.5, 0.5, 0], ["In", "4i", 0, 0.5, 0.2984], ["Al", "1b", 0, 0, 0.5]], "relaxed_in": "r²SCAN", "before_relaxation": {"source": "a calculated one from the Alexandria database", "space_group": "P4/mmm", "cell": {"a": 4.926, "c": 7.725}, "sites": [["La", "1a", 0, 0, 0], ["In", "1c", 0.5, 0.5, 0], ["In", "4i", 0, 0.5, 0.2973], ["Al", "1b", 0, 0, 0.5]]}}, "notes_on_the_results": {"notes": ["No moments survive from a start with parallel spins."]}, "run_times": {"relaxation_and_ground_state": ["The learned potential PET-MAD, first guess at the structure, which DFT may not use (7 atoms): 13 s on 4 vCPUs (Intel Xeon).", "r²SCAN single point, 4 runs (7 atoms): from 4 s (245 k-points, light settings) to 8 s (490 k-points) on 4 vCPUs (AMD EPYC), summing to 23 s.", "r²SCAN relaxation (7 atoms, 216 k-points, 5 steps): 9 s on 4 vCPUs (AMD EPYC).", "r²SCAN single point with band energies (7 atoms, 256 k-points, bands at 144 k-points): 9 s on 4 vCPUs (AMD EPYC).", "Together these used 3.6 vCPU-minutes."]}}